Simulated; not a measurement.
{"formula": "LaGa3Ge", "space_group": "Cmcm", "property": "orbital make-up of the electronic states", "method": {"name": "r²SCAN, with Löwdin's projections of the states", "program": "our DFT code", "known_error": "In our tests on 61 crystals, our DFT code and VASP agreed within 0.05 eV on a centre and 1 point on a share nine times in ten, but another choice of orbitals often changes a share by 10 to 60% of itself, and typically moves a centre by 0.1 eV, or by 0.3 for an early metal's d and 0.7 for a metal's p."}, "notes": ["Our DFT code projects the states on free atoms' orbitals, made orthogonal by Löwdin's method, and our own script averages over energy, so counts and shares are approximate.", "A shell's centre is the mean energy of the middle 80% of its filled states, over all its element's atoms, and its marks are the means around their 10% and 90% points. Its count includes its share of the bonds, so a formally empty shell has one too.", "Energies are from the Fermi level, and states are counted down to −12 eV, or −17 for La 5d, Ga 4s, Ga 4p, Ge 4s and Ge 4p. A shell may have gaps between its marks, so its centre is a mean and needn't be a level. Weight in a distant band can pull a mark far out, and the centre too.", "Densities of states are of both spins, and are converged to about 5%, except beside narrow peaks and in dips. Those at the Fermi level are averaged over about 0.1 eV, so beside a steep edge they take in its tail.", "The rest of the states lies in shells that aren't named, such as most elements' outer s, or in no orbital, as between the atoms. Most metals' empty p shells aren't projected on, so their neighbours' counts and shares take in part of that weight.", "The d shell of La is wide enough to take in part of the neighbours' states, so its weight in the filled states and at the Fermi level can be too high.", "The f shell of La is empty in the free atom, so its count is mixed in from other states, and its weight in the filled states and at the Fermi level depends much on the projection."], "structure": {"cell": {"a": 6.023, "b": 11.247, "c": 6.2}, "sites": [["La", "4c", 0, 0.2449, 0.25], ["Ga", "4c", 0, 0.6096, 0.25], ["Ga", "8e", 0.2236, 0, 0], ["Ge", "4c", 0, 0.8341, 0.25]], "relaxed_in": "r²SCAN", "starting_structure": "a calculated one from the Alexandria database"}, "values": {"filled_shells": {"La 5d": {"electrons_per_atom": 2.1, "centre_eV": -2.73, "lower_mark_eV": -8.2, "upper_mark_eV": -0.5}, "La 4f": {"electrons_per_atom": 0.2, "centre_eV": -1.39, "lower_mark_eV": -5.0, "upper_mark_eV": -0.2}, "Ga 4s": {"electrons_per_atom": 1.1, "centre_eV": -6.6, "lower_mark_eV": -10.5, "upper_mark_eV": -1.5}, "Ga 4p": {"electrons_per_atom": 2.0, "centre_eV": -4.07, "lower_mark_eV": -9.3, "upper_mark_eV": -1.0}, "Ge 4s": {"electrons_per_atom": 1.3, "centre_eV": -8.44, "lower_mark_eV": -10.9, "upper_mark_eV": -2.5}, "Ge 4p": {"electrons_per_atom": 2.7, "centre_eV": -3.32, "lower_mark_eV": -7.3, "upper_mark_eV": -0.8}}, "states_at_the_fermi_level_per_eV_per_atom": 0.37, "mean_states_per_eV_per_atom_in_ranges_from_the_fermi_level": {"−1.5 to 0 eV": 0.37, "−0.3 to 0 eV": 0.36, "0 to 0.3 eV": 0.46, "0 to 1.5 eV": 0.6}, "shares_at_the_fermi_level_percent": {"Ga 4p": 29, "La 5d": 23, "Ga 4s": 17, "Ge 4p": 15, "La 4f": 8, "Ge 4s": 4, "the rest": 4}, "states_at_the_fermi_level_per_eV_per_atom_of_its_element": {"La 5d": 0.43, "La 4f": 0.14, "Ga 4s": 0.11, "Ga 4p": 0.18, "Ge 4s": 0.068, "Ge 4p": 0.28}}, "ground_state": {"method": "r²SCAN", "program": "our DFT code", "energy_above_hull_meV_per_atom": 97, "magnetic_order": "none"}, "notes_on_the_results": {"notes": ["Within 1.5 eV of the Fermi level the density of states, per eV and atom and averaged over about 0.1 eV, is highest (0.98) at the upper end of that range. Within 1.5 eV of the Fermi level it is lowest (0.26) at −1.45 eV."]}, "run_times": {"this_property": ["Our DFT code, r²SCAN single point with density of states (10 atoms, 294 k-points, 1,859-point k-mesh for the density of states): 35 s on 16 vCPUs (AMD EPYC)."]}}